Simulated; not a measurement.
{"formula": "CaYb(CN2)Cl2", "space_group": "Cm", "property": "band gap", "method": {"name": "HSE06, without phonons or spin–orbit coupling, but for the values that name the coupling", "program": "dft", "known_error": "In our tests on two compounds of divalent ytterbium, HSE06's gap without spin–orbit coupling was 0.3 and 0.85 eV narrower than the measured one."}, "notes": ["The change that spin–orbit coupling makes to the gap is from HSE06 made self-consistent with it.", "HSE06 puts ytterbium's filled 4f levels too high, so a gap that starts from them is too narrow, and far too narrow with the coupling.", "Coordinates of k are in the reciprocal axes of the conventional cell.", "The remaining notes are on the crystal's structure and ground state.", "r²SCAN binds trivalent Yb too weakly, by about 0.6 eV for each Yb atom beyond its usual error, and divalent YbCl₂ by 0.4, in our tests against measurement.", "r²SCAN puts ytterbium's filled 4f states too high, so the real gap may be much wider than r²SCAN's."], "values": {"band_gap_eV": 3.2, "gap_type": "indirect", "valence_top_at": "zone-boundary point k = (1, 0, 0)", "conduction_bottom_at": "Γ", "least_direct_gap_eV": 3.26, "least_direct_gap_at": "Γ", "band_gap_with_spin_orbit_eV": 2.6, "least_direct_gap_with_spin_orbit_eV": 2.63}, "structure": {"cell": {"a": 9.358, "b": 3.964, "c": 6.92, "beta": 98.38}, "sites": [["Ca", "2a", 0, 0, 0], ["Yb", "2a", 0.3717, 0, 0.5439], ["C", "2a", 0.6858, 0, 0.7711], ["N", "2a", 0.5673, 0, 0.8272], ["N", "2a", 0.8045, 0, 0.7147], ["Cl", "2a", 0.0603, 0, 0.4209], ["Cl", "2a", 0.3138, 0, 0.1268]], "relaxed_in": "r²SCAN", "starting_structure": "a calculated one from the Open Quantum Materials Database"}, "ground_state": {"method": "r²SCAN", "program": "dft", "energy_above_hull_meV_per_atom": 0, "band_gap_eV": 1.12, "band_gap_with_spin_orbit_eV": 0.67, "magnetic_order": "none"}, "run_times": {"this_property": ["HSE06 single point with band energies, 2 runs (7 atoms): 19 s (30 k-points, bands at 3 k-points) and 1.9 min (162 k-points, bands at 7 k-points) on 16 vCPUs (Intel Xeon).", "HSE06+SOC single point with band energies (7 atoms, 30 k-points, bands at 3 k-points): 82 s on 16 vCPUs (Intel Xeon).", "Together these used 58 vCPU-minutes."]}}